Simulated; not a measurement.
{"formula": "Cs2Pt3S4", "space_group": "Fmmm", "property": "band gap", "method": {"name": "HSE06, without phonons or spin–orbit coupling, but for the values that name the coupling", "program": "dft", "known_error": "In our tests on nine compounds of Pd, Pt or Ir without moments, none an oxide, fluoride or chloride, HSE06 missed the measured gap by 0.3 eV on average, either way."}, "notes": ["HSE06's band edges were sought on its k-mesh, at points where the ground state's bands lie at or near their edges, and where its own levels pointed to a narrower gap. So a place that symmetry doesn't fix is usually taken from those bands, and is only rough.", "The change that spin–orbit coupling makes to the gap is from HSE06 made self-consistent with it.", "Coordinates of k are in the reciprocal axes of the conventional cell."], "caution": "The crystal's structure or ground state is in some doubt; see the notes after the results.", "structure": {"cell": {"a": 6.414, "b": 10.937, "c": 13.447}, "sites": [["Cs", "8i", 0, 0, 0.3444], ["Pt", "4a", 0, 0, 0], ["Pt", "8e", 0.25, 0.25, 0], ["S", "16m", 0, 0.168, 0.1098]], "relaxed_in": "r²SCAN+rVV10", "starting_structure": "a measured one from the Crystallography Open Database"}, "values": {"band_gap_eV": 2.61, "gap_type": "indirect", "valence_top_at": "zone-boundary point k = (0, 1, 1)", "conduction_bottom_at": "near k = (0.37, 0.02, 1)", "least_direct_gap_eV": 2.76, "least_direct_gap_at": "near k = (0, 0.86, 1)", "band_gap_with_spin_orbit_eV": 2.59, "least_direct_gap_with_spin_orbit_eV": 2.74}, "ground_state": {"method": "r²SCAN+rVV10", "program": "dft", "energy_above_hull_meV_per_atom": 0, "band_gap_eV": 1.78, "band_gap_with_spin_orbit_eV": 1.75, "magnetic_order": "none"}, "notes_on_the_results": {"notes": ["The remaining notes are on the crystal's structure and ground state.", "Learned potentials relaxed some other structures of this formula and put them higher, and DFT didn't calculate them, so one may still be lower."]}, "run_times": {"this_property": ["HSE06 single point with band energies, 2 runs (9 atoms): 15 s (3×3×3 k-mesh, bands at 4 k-points) and 22 s (45 k-points, bands at 11 k-points) on 16 vCPUs (AMD EPYC).", "HSE06+SOC single point with band energies (9 atoms, 3×3×3 k-mesh, bands at 4 k-points): 95 s on 16 vCPUs (AMD EPYC).", "Together these used 35 vCPU-minutes."]}}